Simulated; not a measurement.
{"formula": "CaYAg4", "space_group": "Cmmm", "property": "relaxed structure and formation energy", "method": {"name": "r²SCAN", "program": "dft", "known_error": "On alloys and other crystals with few anions or none in our tests, it missed measured formation enthalpies by 0.05 eV per atom and volumes by 1.5% on average. Its competing phases and elements may have used any of our builds. Put on one zero, their energies agreed within 0.13 meV per atom in nine of ten, but about one magnetic run in fifty ended in another state."}, "notes": ["A learned potential took the relaxation's first steps, and DFT finished it. No distortion of lower symmetry was looked for, except any that an order of spins or orbitals brings, so the crystal may be unstable against one.", "The hull is built from a list of measured and predicted phases of these elements, in the same method. Most of those were relaxed by a learned potential and then loosely by DFT, which in a few left the potential's cell as it was.", "In our tests the cohesive energies of 22 transition metals missed by 0.4 eV per atom on average, and a compound carries its elements' errors in proportion.", "The states at the Fermi level are averaged over about 0.1 eV.", "A label such as Ag1 counts that element's sites, in the structure's order.", "The formation energy is relative to fcc Ca, hcp Y (ferromagnetic in r²SCAN, unlike the real metal; the moments lower that metal by about 40 meV per Y atom) and fcc Ag.", "Our list of phases has no other structure of this formula, so none was compared."], "values": {"formation_energy_eV_per_atom": -0.257, "energy_above_hull_meV_per_atom": 41, "cohesive_energy_eV_per_atom": 3.2, "band_gap_eV": 0.0, "states_at_fermi_level_per_eV_per_atom": 0.49, "unenhanced_sommerfeld_coefficient_mJ_per_K2_per_mol_of_atoms": 1.15, "density_g_per_cm3": 7.24, "volume_Å3_per_atom": 21.44, "magnetic_order": "none", "dimensions_of_bonding": 3, "is_polar": false, "nearest_neighbours_Å": {"Ag–Ag": 2.99, "Ca–Ag": 3.05, "Y–Ag": 3.05}, "neighbours": {"Ca": "10 Ag (2 at 3.05, 4 at 3.08 and 4 at 3.09 Å)", "Y": "10 Ag (2 at 3.05 and 8 at 3.08 Å)", "Ag1": "5 Ag (4 at 2.99 and 1 at 3.23 Å), 3 Ca (1 at 3.05 and 2 at 3.08 Å) and 2 Y at 3.08 Å", "Ag2": "5 Ag (4 at 2.99 and 1 at 3.25 Å), 3 Y (1 at 3.05 and 2 at 3.08 Å) and 2 Ca at 3.09 Å"}, "shortest_distances_of_other_pairs_Å": {"Ca–Y": 3.71}, "lowest_mixture_of_other_formulas": [{"formula": "CaAg2", "space_group": "Imma", "share_of_atoms": 0.5, "formation_energy_eV_per_atom": -0.28, "structure_is_from": "the Materials Project"}, {"formula": "YAg2", "space_group": "I4/mmm", "share_of_atoms": 0.5, "formation_energy_eV_per_atom": -0.315, "structure_is_from": "the Materials Project"}], "energy_above_that_mixture_meV_per_atom": 41}, "structure": {"cell": {"a": 5.247, "b": 9.339, "c": 5.249}, "sites": [["Ca", "2a", 0, 0, 0], ["Y", "2c", 0.5, 0, 0.5], ["Ag", "4i", 0, 0.327, 0], ["Ag", "4j", 0, 0.1737, 0.5]], "relaxed_in": "r²SCAN", "before_relaxation": {"source": "a calculated one from the Alexandria database", "space_group": "Cmmm", "cell": {"a": 5.304, "b": 9.38, "c": 5.302}, "sites": [["Ca", "2a", 0, 0, 0], ["Y", "2c", 0.5, 0, 0.5], ["Ag", "4i", 0, 0.3291, 0], ["Ag", "4j", 0, 0.1723, 0.5]]}}, "notes_on_the_results": {"notes": ["No lower state came from starting with parallel or opposed spins."]}, "run_times": {"relaxation_and_ground_state": ["The learned potential PET-MAD, first guess at the structure, which DFT may not use (6 atoms): 12 s on 4 vCPUs (AMD EPYC).", "r²SCAN single point, 10 runs: from 7 s (6 atoms, 300 k-points, light settings) to 29 s (12 atoms, 144 k-points, spin-polarised, light settings) on 4 vCPUs (AMD EPYC), summing to 2.8 min.", "r²SCAN single point (12 atoms, 144 k-points, spin-polarised, light settings): 14 s on 16 vCPUs (AMD EPYC).", "r²SCAN relaxation (6 atoms, 300 k-points, 5 steps): 16 s on 4 vCPUs (AMD EPYC).", "r²SCAN relaxation (6 atoms, 672 k-points, 4 steps): 11 s on 16 vCPUs (AMD EPYC).", "r²SCAN single point with band energies (6 atoms, 360 k-points, bands at 268 k-points): 7 s on 16 vCPUs (AMD EPYC).", "Together these used 21 vCPU-minutes."]}}